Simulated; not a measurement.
{"formula": "SrMoCoP2", "space_group": "I-4m2", "property": "plasma frequency and Fermi velocity", "method": {"name": "r²SCAN", "program": "The DFT code and BoltzTraP2 26.3.1", "known_error": "In our tests on 28 metals, its plasma frequencies missed the measured ones by 13% in the median and were mostly too high, most of all in the magnets Fe and FeSn, at 1.7 and 2.6 times the measured."}, "notes": ["BoltzTraP2 interpolated the bands from 207 irreducible k-points. The sums over the Fermi surface are at 300 K, without spin–orbit coupling, averaged over magnetic domains. The plasma frequency is Drude's, unscreened. All electrons are taken to have one mean free path λ, which isn't calculated. Correlations that make electrons heavier are left out.", "These are the figures of the magnetic order that is given, and can change much with that order.", "The remaining notes are on the crystal's structure and ground state.", "r²SCAN puts the magnetic metals Cr, Fe and Co too low in energy beside many of their compounds, so one that has been made can seem unstable, most of all where that element is among its competing phases.", "r²SCAN can give a metal moments that are too large, or that the real one lacks, and can choose the wrong order."], "structure": {"cell": {"a": 3.89, "c": 12.224}, "sites": [["Sr", "2a", 0, 0, 0], ["Mo", "2c", 0, 0.5, 0.25], ["Co", "2d", 0, 0.5, 0.75], ["P", "4e", 0, 0, 0.3559]], "relaxed_in": "r²SCAN", "starting_structure": "a calculated one from the Alexandria database"}, "values": {"plasma_frequency_eV": 2.04, "rms_fermi_velocity_1e5_m_per_s": 2.14, "resistivity_times_mean_free_path_1e-16_ohm_m2": 28.3, "lowest_plasma_frequency_eV": 1.37, "highest_plasma_frequency_eV": 2.31, "resistivity_times_mean_free_path_along_best_axis_1e-16_ohm_m2": 22.6, "resistivity_times_mean_free_path_along_worst_axis_1e-16_ohm_m2": 57.0}, "ground_state": {"method": "r²SCAN", "program": "dft", "energy_above_hull_meV_per_atom": 78, "magnetic_order": "antiferromagnetic"}, "notes_on_the_results": {"notes": ["The plasma frequency is 2.31 eV in the ab plane and 1.37 along c, with a root mean square of 2.04. On their own k-mesh, these sums have 0.65 states per eV and atom at the Fermi level.", "The resistivity times λ is 22.6 × 10⁻¹⁶ Ω m² in the ab plane and 57.0 along c, with a harmonic mean of 28.3."]}, "run_times": {"this_property": ["r²SCAN single point with band energies, 3 runs (10 atoms, 512 k-points, spin-polarised): from 54 s (bands at 207 k-points) to 94 s (bands at 80 k-points) on 16 vCPUs, summing to 3.8 min.", "BoltzTraP2, band interpolation and Boltzmann transport, 2 runs (10 atoms, 10 bands): 5 s (80 irreducible k-points) and 5 s (207 irreducible k-points) on 4 vCPUs (AMD EPYC).", "Together these used 61 vCPU-minutes."]}}